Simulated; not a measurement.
{"series": "A free film of polar orthorhombic (Pca2₁) Hf0.5Zr0.5O2 with (101) faces, in a 1×2 cell, at its crystal's own lattice, with 1 × (O²⁻ added on the polarisation's positive face and O²⁻ taken off on its negative one) in the cell", "what_changes": "the thickness", "about": "These values are gathered from the members' own records, and the series may have further members that aren't given here. A pair of members is compared in the methods that have both. The methods disagree on it if two put it in opposite orders, each by more than any stated margin, and it's otherwise too close to tell if one is within that margin. Signs are counted likewise. A percentage is null where the mean size is within the margin. Agreement between methods doesn't show that they're right.", "quantities": [{"quantity": "the mean surface energy of its two faces, in J/m²", "methods_and_checks": ["Single points, in VASP unless another code is named, on r²SCAN+rVV10 structures that the learned potential PET-MAD searched, at 0 K with static nuclei. One-shot HSE06 is HSE06's energy and levels on r²SCAN+rVV10's orbitals, without self-consistency. It hasn't been checked against measurements. A search with twice the effort, from another seed, found a lower form, by over 0.02 J/m², in 3 of 34 films with an ending or moved ions that keep their phase. The largest gain was 0.09 J/m², or 8% of their mean surface energy. The records give the forms so found, but a film with no such start may have missed as much."], "members": [{"member": "4 layers", "note": "A film that we count as having left this phase is 0.11 J/m² lower in r²SCAN+rVV10. Any faces with which it leaves its phase are passed over, so its faces needn't be those that it has at other thicknesses. The bare film that its change counts from is only metastable, 0.17 J/m² over one that has left the phase, in r²SCAN+rVV10. Its polar shift is only rough, and can be off by up to 40% of the crystal's. It's taken from its middle cations' bonded anions alone, as the film is too thin or too rearranged for their whole cages.", "r²SCAN+rVV10": 2.007, "r²SCAN": 1.765, "PBEsol": 1.662, "LDA": 1.919, "one-shot HSE06": 1.649, "HSE06": 1.644}, {"member": "6 layers", "note": "The bare film that its change counts from is only metastable, 0.07 J/m² over one that has left the phase, in r²SCAN+rVV10.", "r²SCAN+rVV10": 2.037, "r²SCAN": 1.789, "PBEsol": 1.675, "LDA": 1.922, "one-shot HSE06": 1.66, "HSE06": 1.656}, {"member": "8 layers", "note": "The bare film that its change counts from is only metastable, 0.21 J/m² over one that has left the phase, in r²SCAN+rVV10.", "r²SCAN+rVV10": 2.062, "r²SCAN": 1.811, "PBEsol": 1.699, "LDA": 1.946, "one-shot HSE06": 1.685}, {"member": "12 layers", "note": "The bare film that its change counts from is only metastable, 0.32 J/m² over one that has left the phase, in r²SCAN+rVV10.", "r²SCAN+rVV10": 2.064, "r²SCAN": 1.817, "PBEsol": 1.703, "LDA": 1.95, "one-shot HSE06": 1.702}], "agreement": {"margin": 0.02, "all methods": {"on_each_member's_sign": {"agree": 4, "disagree": 0}, "on_each_pair's_order": {"agree": 4, "disagree": 0, "too_close_to_tell": 2}}, "r²SCAN against r²SCAN+rVV10": {"on_each_member's_sign": {"agree": 4, "disagree": 0}, "on_each_pair's_order": {"agree": 5, "disagree": 0, "too_close_to_tell": 1}, "mean_difference": -0.247, "mean_absolute_difference_as_percent_of_the_mean_size": 12.1, "mean_absolute_difference_in_changes_between_members_as_percent_of_their_mean_size": 14.3}, "PBEsol against r²SCAN+rVV10": {"on_each_member's_sign": {"agree": 4, "disagree": 0}, "on_each_pair's_order": {"agree": 4, "disagree": 0, "too_close_to_tell": 2}, "mean_difference": -0.358, "mean_absolute_difference_as_percent_of_the_mean_size": 17.5, "mean_absolute_difference_in_changes_between_members_as_percent_of_their_mean_size": 28.1}, "LDA against r²SCAN+rVV10": {"on_each_member's_sign": {"agree": 4, "disagree": 0}, "on_each_pair's_order": {"agree": 4, "disagree": 0, "too_close_to_tell": 2}, "mean_difference": -0.108, "mean_absolute_difference_as_percent_of_the_mean_size": 5.3, "mean_absolute_difference_in_changes_between_members_as_percent_of_their_mean_size": 43.4}, "one-shot HSE06 against r²SCAN+rVV10": {"on_each_member's_sign": {"agree": 4, "disagree": 0}, "on_each_pair's_order": {"agree": 4, "disagree": 0, "too_close_to_tell": 2}, "mean_difference": -0.368, "mean_absolute_difference_as_percent_of_the_mean_size": 18.0, "mean_absolute_difference_in_changes_between_members_as_percent_of_their_mean_size": 36.7}, "HSE06 against r²SCAN+rVV10": {"on_each_member's_sign": {"agree": 2, "disagree": 0}, "on_each_pair's_order": {"agree": 0, "disagree": 0, "too_close_to_tell": 1}, "mean_difference": -0.372, "mean_absolute_difference_as_percent_of_the_mean_size": 18.4, "mean_absolute_difference_in_changes_between_members_as_percent_of_their_mean_size": 60.0}}}, {"quantity": "the film's energy over the compound's usual crystal, in meV per cation", "methods_and_checks": ["Single points, in VASP unless another code is named, on r²SCAN+rVV10 structures that the learned potential PET-MAD searched, at 0 K with static nuclei. One-shot HSE06 is HSE06's energy and levels on r²SCAN+rVV10's orbitals, without self-consistency. It hasn't been checked against measurements. A search with twice the effort, from another seed, found a lower form, by over 0.02 J/m², in 3 of 34 films with an ending or moved ions that keep their phase. The largest gain was 0.09 J/m², or 8% of their mean surface energy. The records give the forms so found, but a film with no such start may have missed as much."], "members": [{"member": "4 layers", "note": "A film that we count as having left this phase is 0.11 J/m² lower in r²SCAN+rVV10. Any faces with which it leaves its phase are passed over, so its faces needn't be those that it has at other thicknesses. The bare film that its change counts from is only metastable, 0.17 J/m² over one that has left the phase, in r²SCAN+rVV10. Its polar shift is only rough, and can be off by up to 40% of the crystal's. It's taken from its middle cations' bonded anions alone, as the film is too thin or too rearranged for their whole cages.", "r²SCAN+rVV10": 1191.5, "r²SCAN": 1068.3, "PBEsol": 1009.7, "LDA": 1145.5, "one-shot HSE06": 1013.0, "HSE06": 1010.9}, {"member": "6 layers", "note": "The bare film that its change counts from is only metastable, 0.07 J/m² over one that has left the phase, in r²SCAN+rVV10.", "r²SCAN+rVV10": 818.4, "r²SCAN": 739.4, "PBEsol": 696.3, "LDA": 779.3, "one-shot HSE06": 701.5, "HSE06": 700.5}, {"member": "8 layers", "note": "The bare film that its change counts from is only metastable, 0.21 J/m² over one that has left the phase, in r²SCAN+rVV10.", "r²SCAN+rVV10": 630.7, "r²SCAN": 574.6, "PBEsol": 543.1, "LDA": 602.0, "one-shot HSE06": 549.9}, {"member": "12 layers", "note": "The bare film that its change counts from is only metastable, 0.32 J/m² over one that has left the phase, in r²SCAN+rVV10.", "r²SCAN+rVV10": 433.8, "r²SCAN": 402.5, "PBEsol": 381.1, "LDA": 416.6, "one-shot HSE06": 391.9}], "agreement": {"margin": 3.0, "all methods": {"on_each_member's_sign": {"agree": 4, "disagree": 0}, "on_each_pair's_order": {"agree": 6, "disagree": 0}}, "r²SCAN against r²SCAN+rVV10": {"on_each_member's_sign": {"agree": 4, "disagree": 0}, "on_each_pair's_order": {"agree": 6, "disagree": 0}, "mean_difference": -72.4, "mean_absolute_difference_as_percent_of_the_mean_size": 9.4, "mean_absolute_difference_in_changes_between_members_as_percent_of_their_mean_size": 12.1}, "PBEsol against r²SCAN+rVV10": {"on_each_member's_sign": {"agree": 4, "disagree": 0}, "on_each_pair's_order": {"agree": 6, "disagree": 0}, "mean_difference": -111.0, "mean_absolute_difference_as_percent_of_the_mean_size": 14.4, "mean_absolute_difference_in_changes_between_members_as_percent_of_their_mean_size": 17.1}, "LDA against r²SCAN+rVV10": {"on_each_member's_sign": {"agree": 4, "disagree": 0}, "on_each_pair's_order": {"agree": 6, "disagree": 0}, "mean_difference": -32.8, "mean_absolute_difference_as_percent_of_the_mean_size": 4.3, "mean_absolute_difference_in_changes_between_members_as_percent_of_their_mean_size": 3.9}, "one-shot HSE06 against r²SCAN+rVV10": {"on_each_member's_sign": {"agree": 4, "disagree": 0}, "on_each_pair's_order": {"agree": 6, "disagree": 0}, "mean_difference": -105.0, "mean_absolute_difference_as_percent_of_the_mean_size": 13.6, "mean_absolute_difference_in_changes_between_members_as_percent_of_their_mean_size": 18.1}, "HSE06 against r²SCAN+rVV10": {"on_each_member's_sign": {"agree": 2, "disagree": 0}, "on_each_pair's_order": {"agree": 1, "disagree": 0}, "mean_difference": -149.0, "mean_absolute_difference_as_percent_of_the_mean_size": 14.9, "mean_absolute_difference_in_changes_between_members_as_percent_of_their_mean_size": 16.8}}}, {"quantity": "the film's gap, in eV", "methods_and_checks": ["Single points, in VASP unless another code is named, on r²SCAN+rVV10 structures that the learned potential PET-MAD searched, at 0 K with static nuclei. One-shot HSE06 is HSE06's energy and levels on r²SCAN+rVV10's orbitals, without self-consistency. The crystals' ionisation energies in HSE06, one-shot or self-consistent, against 9 from photoemission on oxides and GaN: 7% off on average (our mark is 10%), and 3 are too large in size; the changes between them are 71% off (mark 50%), and 24 of 27 go the right way. This missed our marks. A search with twice the effort, from another seed, found a lower form, by over 0.02 J/m², in 3 of 34 films with an ending or moved ions that keep their phase. The largest gain was 0.09 J/m², or 8% of their mean surface energy. The records give the forms so found, but a film with no such start may have missed as much. One-shot gaps are wider than self-consistent ones by 10% in TiO2, 32% in CeO2, and within 5% of them in our other compounds that had both."], "members": [{"member": "4 layers", "note": "A film that we count as having left this phase is 0.11 J/m² lower in r²SCAN+rVV10. Any faces with which it leaves its phase are passed over, so its faces needn't be those that it has at other thicknesses. The bare film that its change counts from is only metastable, 0.17 J/m² over one that has left the phase, in r²SCAN+rVV10. Its polar shift is only rough, and can be off by up to 40% of the crystal's. It's taken from its middle cations' bonded anions alone, as the film is too thin or too rearranged for their whole cages.", "r²SCAN+rVV10": 3.43, "one-shot HSE06": 4.53, "HSE06": 4.41}, {"member": "6 layers", "note": "The bare film that its change counts from is only metastable, 0.07 J/m² over one that has left the phase, in r²SCAN+rVV10.", "r²SCAN+rVV10": 3.79, "one-shot HSE06": 5.0, "HSE06": 4.91}, {"member": "8 layers", "note": "The bare film that its change counts from is only metastable, 0.21 J/m² over one that has left the phase, in r²SCAN+rVV10.", "r²SCAN+rVV10": 3.95, "one-shot HSE06": 5.15}, {"member": "12 layers", "note": "The bare film that its change counts from is only metastable, 0.32 J/m² over one that has left the phase, in r²SCAN+rVV10.", "r²SCAN+rVV10": 3.47, "one-shot HSE06": 4.69}], "agreement": {"margin": 0.05, "all methods": {"on_each_member's_sign": {"agree": 4, "disagree": 0}, "on_each_pair's_order": {"agree": 5, "disagree": 0, "too_close_to_tell": 1}}, "one-shot HSE06 against r²SCAN+rVV10": {"on_each_member's_sign": {"agree": 4, "disagree": 0}, "on_each_pair's_order": {"agree": 5, "disagree": 0, "too_close_to_tell": 1}, "mean_difference": 1.18, "mean_absolute_difference_as_percent_of_the_mean_size": 32.3, "mean_absolute_difference_in_changes_between_members_as_percent_of_their_mean_size": 19.7}, "HSE06 against r²SCAN+rVV10": {"on_each_member's_sign": {"agree": 2, "disagree": 0}, "on_each_pair's_order": {"agree": 1, "disagree": 0}, "mean_difference": 1.05, "mean_absolute_difference_as_percent_of_the_mean_size": 29.1, "mean_absolute_difference_in_changes_between_members_as_percent_of_their_mean_size": 38.9}}}, {"quantity": "the crystal's ionisation energy through the film's faces, as their mean, in eV", "methods_and_checks": ["Single points, in VASP unless another code is named, on r²SCAN+rVV10 structures that the learned potential PET-MAD searched, at 0 K with static nuclei. One-shot HSE06 is HSE06's energy and levels on r²SCAN+rVV10's orbitals, without self-consistency. The crystals' ionisation energies in HSE06, one-shot or self-consistent, against 9 from photoemission on oxides and GaN: 7% off on average (our mark is 10%), and 3 are too large in size; the changes between them are 71% off (mark 50%), and 24 of 27 go the right way. This missed our marks. A search with twice the effort, from another seed, found a lower form, by over 0.02 J/m², in 3 of 34 films with an ending or moved ions that keep their phase. The largest gain was 0.09 J/m², or 8% of their mean surface energy. The records give the forms so found, but a film with no such start may have missed as much. One-shot gaps are wider than self-consistent ones by 10% in TiO2, 32% in CeO2, and within 5% of them in our other compounds that had both."], "members": [{"member": "4 layers", "note": "A film that we count as having left this phase is 0.11 J/m² lower in r²SCAN+rVV10. Any faces with which it leaves its phase are passed over, so its faces needn't be those that it has at other thicknesses. The bare film that its change counts from is only metastable, 0.17 J/m² over one that has left the phase, in r²SCAN+rVV10. Its polar shift is only rough, and can be off by up to 40% of the crystal's. It's taken from its middle cations' bonded anions alone, as the film is too thin or too rearranged for their whole cages.", "r²SCAN+rVV10": 6.93, "one-shot HSE06": 7.68, "HSE06": 7.63}, {"member": "6 layers", "note": "The bare film that its change counts from is only metastable, 0.07 J/m² over one that has left the phase, in r²SCAN+rVV10.", "r²SCAN+rVV10": 6.77, "one-shot HSE06": 7.52, "HSE06": 7.47}, {"member": "8 layers", "note": "The bare film that its change counts from is only metastable, 0.21 J/m² over one that has left the phase, in r²SCAN+rVV10.", "r²SCAN+rVV10": 6.74, "one-shot HSE06": 7.49}, {"member": "12 layers", "note": "The bare film that its change counts from is only metastable, 0.32 J/m² over one that has left the phase, in r²SCAN+rVV10.", "r²SCAN+rVV10": 6.58, "one-shot HSE06": 7.33}], "agreement": {"margin": 0.05, "all methods": {"on_each_member's_sign": {"agree": 4, "disagree": 0}, "on_each_pair's_order": {"agree": 5, "disagree": 0, "too_close_to_tell": 1}}, "one-shot HSE06 against r²SCAN+rVV10": {"on_each_member's_sign": {"agree": 4, "disagree": 0}, "on_each_pair's_order": {"agree": 5, "disagree": 0, "too_close_to_tell": 1}, "mean_difference": 0.75, "mean_absolute_difference_as_percent_of_the_mean_size": 11.1, "mean_absolute_difference_in_changes_between_members_as_percent_of_their_mean_size": 0.0}, "HSE06 against r²SCAN+rVV10": {"on_each_member's_sign": {"agree": 2, "disagree": 0}, "on_each_pair's_order": {"agree": 1, "disagree": 0}, "mean_difference": 0.7, "mean_absolute_difference_as_percent_of_the_mean_size": 10.2, "mean_absolute_difference_in_changes_between_members_as_percent_of_their_mean_size": 0.0}}}, {"quantity": "the energy of the change from the bare film, in eV for each pair of charges", "methods_and_checks": ["Single points, in VASP unless another code is named, on r²SCAN+rVV10 structures that the learned potential PET-MAD searched, at 0 K with static nuclei. One-shot HSE06 is HSE06's energy and levels on r²SCAN+rVV10's orbitals, without self-consistency. It hasn't been checked against measurements. A search with twice the effort, from another seed, found a lower form, by over 0.02 J/m², in 3 of 34 films with an ending or moved ions that keep their phase. The largest gain was 0.09 J/m², or 8% of their mean surface energy. The records give the forms so found, but a film with no such start may have missed as much."], "members": [{"member": "4 layers", "note": "A film that we count as having left this phase is 0.11 J/m² lower in r²SCAN+rVV10. Any faces with which it leaves its phase are passed over, so its faces needn't be those that it has at other thicknesses. The bare film that its change counts from is only metastable, 0.17 J/m² over one that has left the phase, in r²SCAN+rVV10. Its polar shift is only rough, and can be off by up to 40% of the crystal's. It's taken from its middle cations' bonded anions alone, as the film is too thin or too rearranged for their whole cages.", "r²SCAN+rVV10": -0.605, "r²SCAN": -0.647, "PBEsol": -0.406, "LDA": 0.026, "one-shot HSE06": -0.438, "HSE06": -0.422}, {"member": "6 layers", "note": "The bare film that its change counts from is only metastable, 0.07 J/m² over one that has left the phase, in r²SCAN+rVV10.", "r²SCAN+rVV10": -0.989, "r²SCAN": -0.692, "PBEsol": -1.121, "LDA": -1.625, "one-shot HSE06": -0.43, "HSE06": -0.426}, {"member": "8 layers", "note": "The bare film that its change counts from is only metastable, 0.21 J/m² over one that has left the phase, in r²SCAN+rVV10.", "r²SCAN+rVV10": -1.335, "r²SCAN": -1.285, "PBEsol": -1.218, "LDA": -1.011, "one-shot HSE06": -1.086}, {"member": "12 layers", "note": "The bare film that its change counts from is only metastable, 0.32 J/m² over one that has left the phase, in r²SCAN+rVV10.", "r²SCAN+rVV10": -2.413, "r²SCAN": -2.22, "PBEsol": -2.233, "LDA": -2.106, "one-shot HSE06": -1.83}], "agreement": {"margin": 0.03, "all methods": {"on_each_member's_sign": {"agree": 3, "disagree": 0, "too_close_to_tell": 1}, "on_each_pair's_order": {"agree": 4, "disagree": 1, "too_close_to_tell": 1}}, "r²SCAN against r²SCAN+rVV10": {"on_each_member's_sign": {"agree": 4, "disagree": 0}, "on_each_pair's_order": {"agree": 6, "disagree": 0}, "mean_difference": 0.124, "mean_absolute_difference_as_percent_of_the_mean_size": 10.9, "mean_absolute_difference_in_changes_between_members_as_percent_of_their_mean_size": 20.1}, "PBEsol against r²SCAN+rVV10": {"on_each_member's_sign": {"agree": 4, "disagree": 0}, "on_each_pair's_order": {"agree": 6, "disagree": 0}, "mean_difference": 0.091, "mean_absolute_difference_as_percent_of_the_mean_size": 11.8, "mean_absolute_difference_in_changes_between_members_as_percent_of_their_mean_size": 18.3}, "LDA against r²SCAN+rVV10": {"on_each_member's_sign": {"agree": 3, "disagree": 0, "too_close_to_tell": 1}, "on_each_pair's_order": {"agree": 5, "disagree": 1}, "mean_difference": 0.157, "mean_absolute_difference_as_percent_of_the_mean_size": 35.5, "mean_absolute_difference_in_changes_between_members_as_percent_of_their_mean_size": 66.2}, "one-shot HSE06 against r²SCAN+rVV10": {"on_each_member's_sign": {"agree": 4, "disagree": 0}, "on_each_pair's_order": {"agree": 5, "disagree": 0, "too_close_to_tell": 1}, "mean_difference": 0.389, "mean_absolute_difference_as_percent_of_the_mean_size": 29.2, "mean_absolute_difference_in_changes_between_members_as_percent_of_their_mean_size": 27.0}, "HSE06 against r²SCAN+rVV10": {"on_each_member's_sign": {"agree": 2, "disagree": 0}, "on_each_pair's_order": {"agree": 0, "disagree": 0, "too_close_to_tell": 1}, "mean_difference": 0.373, "mean_absolute_difference_as_percent_of_the_mean_size": 46.8, "mean_absolute_difference_in_changes_between_members_as_percent_of_their_mean_size": 99.0}}}, {"quantity": "the mean surface stress, in N/m", "methods_and_checks": ["Single points, in VASP unless another code is named, on r²SCAN+rVV10 structures that the learned potential PET-MAD searched, at 0 K with static nuclei. One-shot HSE06 is HSE06's energy and levels on r²SCAN+rVV10's orbitals, without self-consistency. It hasn't been checked against measurements. A search with twice the effort, from another seed, found a lower form, by over 0.02 J/m², in 3 of 34 films with an ending or moved ions that keep their phase. The largest gain was 0.09 J/m², or 8% of their mean surface energy. The records give the forms so found, but a film with no such start may have missed as much."], "members": [{"member": "4 layers", "note": "A film that we count as having left this phase is 0.11 J/m² lower in r²SCAN+rVV10. Any faces with which it leaves its phase are passed over, so its faces needn't be those that it has at other thicknesses. The bare film that its change counts from is only metastable, 0.17 J/m² over one that has left the phase, in r²SCAN+rVV10. Its polar shift is only rough, and can be off by up to 40% of the crystal's. It's taken from its middle cations' bonded anions alone, as the film is too thin or too rearranged for their whole cages.", "r²SCAN+rVV10": 2.51}, {"member": "6 layers", "note": "The bare film that its change counts from is only metastable, 0.07 J/m² over one that has left the phase, in r²SCAN+rVV10.", "r²SCAN+rVV10": 1.44}, {"member": "8 layers", "note": "The bare film that its change counts from is only metastable, 0.21 J/m² over one that has left the phase, in r²SCAN+rVV10.", "r²SCAN+rVV10": 1.33}, {"member": "12 layers", "note": "The bare film that its change counts from is only metastable, 0.32 J/m² over one that has left the phase, in r²SCAN+rVV10.", "r²SCAN+rVV10": 2.08}]}, {"quantity": "the vacuum's level beside the polarisation's negative face, over that beside its positive one, in eV", "methods_and_checks": ["Single points, in VASP unless another code is named, on r²SCAN+rVV10 structures that the learned potential PET-MAD searched, at 0 K with static nuclei. One-shot HSE06 is HSE06's energy and levels on r²SCAN+rVV10's orbitals, without self-consistency. It hasn't been checked against measurements. A search with twice the effort, from another seed, found a lower form, by over 0.02 J/m², in 3 of 34 films with an ending or moved ions that keep their phase. The largest gain was 0.09 J/m², or 8% of their mean surface energy. The records give the forms so found, but a film with no such start may have missed as much."], "members": [{"member": "4 layers", "note": "A film that we count as having left this phase is 0.11 J/m² lower in r²SCAN+rVV10. Any faces with which it leaves its phase are passed over, so its faces needn't be those that it has at other thicknesses. The bare film that its change counts from is only metastable, 0.17 J/m² over one that has left the phase, in r²SCAN+rVV10. Its polar shift is only rough, and can be off by up to 40% of the crystal's. It's taken from its middle cations' bonded anions alone, as the film is too thin or too rearranged for their whole cages.", "r²SCAN+rVV10": -0.02, "r²SCAN": -0.02, "PBEsol": -0.04, "LDA": -0.03}, {"member": "6 layers", "note": "The bare film that its change counts from is only metastable, 0.07 J/m² over one that has left the phase, in r²SCAN+rVV10.", "r²SCAN+rVV10": -0.35, "r²SCAN": -0.35, "PBEsol": -0.32, "LDA": -0.32}, {"member": "8 layers", "note": "The bare film that its change counts from is only metastable, 0.21 J/m² over one that has left the phase, in r²SCAN+rVV10.", "r²SCAN+rVV10": -0.69, "r²SCAN": -0.69, "PBEsol": -0.62, "LDA": -0.61}, {"member": "12 layers", "note": "The bare film that its change counts from is only metastable, 0.32 J/m² over one that has left the phase, in r²SCAN+rVV10.", "r²SCAN+rVV10": -0.65, "r²SCAN": -0.66, "PBEsol": -0.58, "LDA": -0.56}], "agreement": {"margin": 0.05, "all methods": {"on_each_member's_sign": {"agree": 3, "disagree": 0, "too_close_to_tell": 1}, "on_each_pair's_order": {"agree": 5, "disagree": 0, "too_close_to_tell": 1}}, "r²SCAN against r²SCAN+rVV10": {"on_each_member's_sign": {"agree": 3, "disagree": 0, "too_close_to_tell": 1}, "on_each_pair's_order": {"agree": 5, "disagree": 0, "too_close_to_tell": 1}, "mean_difference": -0.0025, "mean_absolute_difference_as_percent_of_the_mean_size": 0.6, "mean_absolute_difference_in_changes_between_members_as_percent_of_their_mean_size": 1.3}, "PBEsol against r²SCAN+rVV10": {"on_each_member's_sign": {"agree": 3, "disagree": 0, "too_close_to_tell": 1}, "on_each_pair's_order": {"agree": 5, "disagree": 0, "too_close_to_tell": 1}, "mean_difference": 0.0375, "mean_absolute_difference_as_percent_of_the_mean_size": 11.1, "mean_absolute_difference_in_changes_between_members_as_percent_of_their_mean_size": 13.4}, "LDA against r²SCAN+rVV10": {"on_each_member's_sign": {"agree": 3, "disagree": 0, "too_close_to_tell": 1}, "on_each_pair's_order": {"agree": 5, "disagree": 0, "too_close_to_tell": 1}, "mean_difference": 0.0475, "mean_absolute_difference_as_percent_of_the_mean_size": 12.3, "mean_absolute_difference_in_changes_between_members_as_percent_of_their_mean_size": 15.2}}}, {"quantity": "the polar shift in the film's middle, as a percentage of the crystal's", "methods_and_checks": ["Single points, in VASP unless another code is named, on r²SCAN+rVV10 structures that the learned potential PET-MAD searched, at 0 K with static nuclei. One-shot HSE06 is HSE06's energy and levels on r²SCAN+rVV10's orbitals, without self-consistency. It hasn't been checked against measurements. A search with twice the effort, from another seed, found a lower form, by over 0.02 J/m², in 3 of 34 films with an ending or moved ions that keep their phase. The largest gain was 0.09 J/m², or 8% of their mean surface energy. The records give the forms so found, but a film with no such start may have missed as much."], "members": [{"member": "4 layers", "note": "A film that we count as having left this phase is 0.11 J/m² lower in r²SCAN+rVV10. Any faces with which it leaves its phase are passed over, so its faces needn't be those that it has at other thicknesses. The bare film that its change counts from is only metastable, 0.17 J/m² over one that has left the phase, in r²SCAN+rVV10. Its polar shift is only rough, and can be off by up to 40% of the crystal's. It's taken from its middle cations' bonded anions alone, as the film is too thin or too rearranged for their whole cages."}, {"member": "6 layers", "note": "The bare film that its change counts from is only metastable, 0.07 J/m² over one that has left the phase, in r²SCAN+rVV10.", "r²SCAN+rVV10": 113.0}, {"member": "8 layers", "note": "The bare film that its change counts from is only metastable, 0.21 J/m² over one that has left the phase, in r²SCAN+rVV10.", "r²SCAN+rVV10": 108.0}, {"member": "12 layers", "note": "The bare film that its change counts from is only metastable, 0.32 J/m² over one that has left the phase, in r²SCAN+rVV10.", "r²SCAN+rVV10": 108.0}]}]}